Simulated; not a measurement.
{"formula": "SmPtGe2", "space_group": "Immm", "property": "optical response and colour of a metal", "method": {"name": "r²SCAN", "program": "our DFT code", "known_error": "In our tests on 21 metals, its reflectance near 633 nm missed the measured one by 4 percentage points in the median, but by 19 to 28 in copper, TiN and AuAl₂, and in an earlier test by 38 in VN."}, "notes": ["The spectrum is that of independent particles, without local fields or spin–orbit coupling. The free electrons' damping isn't calculated, but taken as 0.1 eV. The transitions between bands are smeared by 0.1 eV, and their lifetimes, which would smooth peaks and dips, are left out.", "A reflectance is a flat surface's at normal incidence, and the colour is that of its mirror reflection in daylight. They and ε are means over polarisations. The film is free-standing and has that mean ε, and the sunlight is AM1.5G. The sphere is far smaller than the wavelength, and a value for a range is a mean over photon energy.", "The 4f electrons of Sm are held in the core, so every transition from or to them is missing.", "The lowest plasmon is taken as the first energy at which ε₁ rises through zero with an ε₂ under 2, or under 5 if that zero is sharp. The strongest peak of energy loss can lie far higher. Over 8 eV ε₁ often grazes zero, so the plasmon can be many eV wide, and another zero could have counted. Its energy hasn't been tested against measurement.", "The remaining notes are on the crystal's structure and ground state.", "Sm is calculated as trivalent, with its 4f electrons held in the core, so their moment and levels are left out. Its PAW file is pslibrary's, regenerated with an added f projector that was set by agreement with VASP.", "The ground state's values with spin–orbit coupling are our DFT code's without it, plus the changes that VASP finds in r²SCAN, since our DFT code can't add it with our PAW files that hold 4f electrons in the core."], "caution": "The crystal's structure or ground state is in some doubt; see the notes after the results.", "values": {"unscreened_plasma_energy_of_free_electrons_eV": 3.48, "least_unscreened_plasma_energy_over_polarisations_eV": 2.52, "polarisation_of_plasmon_and_onset": "along a", "lowest_plasmon_eV": 15.99, "interband_onset_eV": null, "reflectance_percent": {"450 nm": 47, "550 nm": 47, "633 nm": 49, "650 nm": 50}, "permittivity_at_633_nm": {"ε1": 5.2, "ε2": 19}, "interband_ε2": {"0.5 eV": 34, "0.75 eV": 32, "1 eV": 19, "1.25 eV": 17, "1.5 eV": 19, "2 eV": 18, "3 eV": 16, "5 eV": 9.8}, "colour_CIELAB": {"L*": 75, "a*": -1, "b*": 1, "C*": 1}, "sunlight_absorbed_by_an_opaque_piece_percent": 49, "daylight_through_a_10_nm_film_percent": 25, "width_of_hyperbolic_range_eV": 0.0, "absorption_of_a_small_sphere_in_water_um2_per_um3": {"400 to 700 nm": 12, "700 to 1350 nm": 6.0}, "mean_interband_ε2_from_800_to_2500_nm": 23}, "structure": {"cell": {"a": 4.383, "b": 8.755, "c": 16.49}, "sites": [["Sm", "4g", 0, 0.2404, 0], ["Sm", "4i", 0, 0, 0.2019], ["Pt", "8l", 0, 0.2467, 0.3509], ["Ge", "4i", 0, 0, 0.4268], ["Ge", "4j", 0.5, 0, 0.0741], ["Ge", "8l", 0, 0.3494, 0.1999]], "relaxed_in": "r²SCAN", "starting_structure": "a calculated one from the Materials Project"}, "ground_state": {"method": "r²SCAN", "program": "our DFT code", "energy_above_hull_meV_per_atom": 0, "magnetic_order_without_4f_moments": "none"}, "notes_on_the_results": {"notes": ["The free electrons' plasma energy is 3.48 eV (4.1 along a, 2.5 along b and 3.6 along c). The plasmon is given for light polarised along a, where the crystal conducts best. That polarisation's ε₁ first rises through zero at 1.21 eV, but with an ε₂ of 12 that is too damped to count as a plasmon. The lowest zero that is sharp, or has little loss, is the plasmon at 15.99 eV.", "For light polarised along a, the ε₂ of the transitions between bands is already over 1 at 0.3 eV, the lowest energy that is looked at, so no onset is given. A clear window, in which it stays under 1 just above the plasmon, is looked for only where the plasmon lies under 5 eV.", "At 633 nm, by axis, ε is 8.0 + 14i along a, 6.2 + 22i along b and 1.2 + 22i along c. Depending on the polarisation, it reflects 42% along a, 51% along b and 54% along c, a contrast of 12 points.", "The absorption of a small sphere of it in water has no strong, clear peak between 0.5 and 5 eV, but rises to 51 μm² per μm³ by 5 eV. The sphere's plasmon needs ε₁ near −3.5 and a small ε₂.", "From 2.46 eV to 3.29 eV, ε₁ is negative for one polarisation and positive for another, and that is the widest of several such stretches. But to count as hyperbolic it has to be larger in size than ε₂ in both, and no such range is 0.05 eV wide. Within that stretch it comes nearest at 3.12 eV, where ε is 5.0 + 17i along a, 4.0 + 17i along b and −1.1 + 13i along c.", "The remaining notes are on the crystal's structure and ground state.", "Learned potentials relaxed some other structures of this formula and put them higher, and DFT didn't calculate them, so one may still be lower."]}, "run_times": {"this_property": ["Our DFT code, r²SCAN single point with independent-particle optics (16 atoms, 192 k-points, 96-point k-mesh for the optics, 247 bands, k·p interpolation between the k-points): 3.9 min on 4 vCPUs (AMD EPYC)."]}}